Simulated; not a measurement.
{"formula": "KCu2VS4", "space_group": "Ama2", "property": "lattice thermal conductivity", "of": {"temperature_K": 300}, "method": {"name": "the phonons' Boltzmann equation with three-phonon, four-phonon and isotope scattering, and wave-like tunnelling between branches, on forces from r²SCAN", "program": "The DFT code, phono3py 4.13 and FourPhonon 1.3, with our own scripts for the force constants", "known_error": "In our test of r²SCAN near 300 K on 7 crystals with such strongly damped phonons, it was typically a factor of 1.4 from the measured value, and mostly too low."}, "notes": ["The crystal is taken as perfectly ordered, and any mixing of its elements on one kind of site, as in a solid solution, would usually lower the conductivity, and greatly if their masses differ widely.", "The conductivity is a mean over directions, for the perfect lattice as it is at 0 K, whether or not that survives to this temperature.", "The force constants were fitted to the forces in 86 randomly displaced supercells, with Born charges found by perturbation theory with r²SCAN.", "The strongest bonds set the cubic forces' share, which says little of a loosely held atom.", "The carriers' medians are weighted by the heat that each mode carries, and that of the free path needn't be the product of the other two. These medians follow whichever modes still carry the heat, so more scattering can raise them.", "The carriers' speed along a direction is only its part that way, and the figures that name no direction are of the mean.", "Branches are counted from the lowest at each wavevector.", "The phonons' mesh has 462 wavevectors, and a listed mode's share of the heat is that of all its equivalent wavevectors together. The modes nearest Γ also stand for the longer waves that the mesh misses, so their shares, and those of the lowest frequencies, depend on the mesh. The four-phonon rates are sampled at random, so the lifetime and share of a mode that is scattered mostly that way can be far off.", "Tunnelling between branches is in the conductivity, and is left out of the shares of the heat and of the medians.", "An element's sites are numbered in the order in which the structure lists them.", "Wavevectors q are in the reciprocal axes of the conventional cell. After ≡ comes the shortest equivalent one.", "The remaining notes are on the crystal's structure and ground state.", "r²SCAN puts Cu's and Ag's filled d levels too high, so such a compound's gap is typically 0.6 to 1.1 eV too narrow, and can close."], "caution": "Some of these results are doubtful; see the notes after them.", "structure": {"cell": {"a": 7.345, "b": 17.975, "c": 5.368}, "sites": [["K", "4b", 0.25, 0.1822, 0], ["Cu", "4a", 0, 0, 0.2585], ["Cu", "4b", 0.25, 0.393, 0.2407], ["V", "4b", 0.25, 0.3906, 0.741], ["S", "4b", 0.25, 0.2938, 0.5049], ["S", "4b", 0.25, 0.4923, 0.5063], ["S", "8c", 0.0072, 0.3915, 0.976]], "relaxed_in": "r²SCAN", "starting_structure": "a calculated one from the Materials Project"}, "values": {"conductivity_W_per_m_K": 0.44, "conductivity_by_axis_W_per_m_K": {"a": 0.37, "b": 0.28, "c": 0.68}, "isotopically_pure_conductivity_W_per_m_K": 0.44, "conductivity_in_100_nm_grains_W_per_m_K": 0.41, "conductivity_by_axis_within_one_100_nm_grain_W_per_m_K": {"a": 0.34, "b": 0.24, "c": 0.65}, "frequency_below_which_heat_is_carried_in_100_nm_grains_cm-1": {"50%": 42, "90%": 143}, "percent_of_heat_by_the_lowest_three_branches_in_100_nm_grains": 54, "lattice_thermal_diffusivity_mm2_per_s": 0.26, "isochoric_heat_capacity_MJ_per_m3_K": 1.67, "heat_carriers": {"median_free_path_nm": 3.4, "median_speed_km_per_s": 1.7, "median_lifetime_ps": 2.7, "percent_of_heat_capacity_that_carries_half_the_heat": 1.2}, "heat_carriers_along_the_best_direction": {"median_speed_km_per_s": 1.4, "median_lifetime_ps": 1.5, "percent_of_heat_capacity_that_carries_half_the_heat": 1.5}, "heat_carriers_along_the_worst_direction": {"median_speed_km_per_s": 1.3, "median_lifetime_ps": 11, "percent_of_heat_capacity_that_carries_half_the_heat": 0.04}, "frequency_below_which_heat_is_carried_cm-1": {"50%": 37, "90%": 132}, "percent_of_heat_by_frequency_cm-1": {"0 to 20": 19, "20 to 40": 32, "40 to 60": 12, "60 to 80": 7, "80 to 100": 7, "100 to 120": 5, "120 to 140": 8, "140 to 160": 2, "160 to 180": 2, "180 to 200": 1, "over 200": 4}, "percent_of_heat_by_branch": {"1": 16, "2": 27, "3": 14, "4": 2, "5": 5, "6": 2, "7 to 48": 34}, "modes_that_carry_the_most_heat": [{"branch": 3, "at": "q = (0, 1/3, 0)", "equivalent_wavevectors": 2, "frequency_cm-1": 20, "speed_km_per_s": 3.1, "lifetime_ps": 14, "percent_of_heat": 4.1}, {"branch": 2, "at": "q = (0, 1/3, 1/11)", "equivalent_wavevectors": 4, "frequency_cm-1": 20, "speed_km_per_s": 2.3, "lifetime_ps": 14, "percent_of_heat": 3.7}, {"branch": 2, "at": "q = (1/7, 0, 1/11)", "equivalent_wavevectors": 4, "frequency_cm-1": 22, "speed_km_per_s": 2.4, "lifetime_ps": 8.6, "percent_of_heat": 2.6}, {"branch": 2, "at": "q = (1/7, 1/3, 1/11)", "equivalent_wavevectors": 8, "frequency_cm-1": 25, "speed_km_per_s": 2.0, "lifetime_ps": 5.6, "percent_of_heat": 2.2}, {"branch": 3, "at": "q = (1/7, 1/3, 0)", "equivalent_wavevectors": 4, "frequency_cm-1": 27, "speed_km_per_s": 2.4, "lifetime_ps": 6.9, "percent_of_heat": 2.1}, {"branch": 3, "at": "q = (1/7, 0, 0)", "equivalent_wavevectors": 2, "frequency_cm-1": 22, "speed_km_per_s": 3.1, "lifetime_ps": 6.1, "percent_of_heat": 2.0}, {"branch": 1, "at": "q = (0, 1/3, 0)", "equivalent_wavevectors": 2, "frequency_cm-1": 9, "speed_km_per_s": 1.2, "lifetime_ps": 37, "percent_of_heat": 1.8}, {"branch": 5, "at": "q = (0, 2/3, 2/11)", "equivalent_wavevectors": 4, "frequency_cm-1": 57, "speed_km_per_s": 2.8, "lifetime_ps": 4.8, "percent_of_heat": 1.5}], "heat_capacity_weighted_anharmonic_linewidth_percent_of_frequency": 7.5, "that_linewidth_without_four_phonon_scattering_percent": 2.7, "cubic_forces_at_classical_thermal_displacements_percent_of_harmonic": 19, "four_phonon_percent_of_heat_carrying_phonons_scattering": 33, "tunnelling_percent_of_conductivity": 31}, "ground_state": {"method": "r²SCAN", "program": "dft", "energy_above_hull_meV_per_atom": 0, "magnetic_order": "none"}, "notes_on_the_results": {"notes": ["The conductivity would be 90% higher without four-phonon scattering, and 1% lower in the relaxation-time approximation. The rise without four-phonon scattering is more than those collisions' share suggests, partly since it rests on modes with little other scattering, which are sampled coarsely.", "Our own correction for the longest sound waves, which phono3py's mesh samples poorly, gives 8% of the conductivity.", "The grains' walls are taken to scatter every phonon. The conductivity in grains includes 0.14 W/(m K) of tunnelling, which was calculated again with the walls' scattering added to the modes' widths. The values by axis within one grain include tunnelling.", "Tunnelling isn't calculated again for the mean values without four-phonon scattering and with one isotope of each element, but is held at 0.14 W/(m K).", "By the fitted force constants, the lowest optical mode at Γ is 43 cm⁻¹, with 49% of its kinetic energy on K, 33% on S (19% on S1 and 14% on S3) and 15% on Cu (13% on Cu1); and the lowest mode of the waves that double the cell, at the zone-boundary point q = (0, 0, 1) ≡ (0, 1, 0), is 15 cm⁻¹, moving the atoms mostly along a, with 48% of its kinetic energy on S (22% on S3 and 20% on S1), 31% on Cu (19% on Cu2 and 12% on Cu1) and 17% on V. Under 40 cm⁻¹ the fit can be off by tens of cm⁻¹, and can hide a weak instability. A mode can be low because its atoms are heavy, so these shares needn't show which atom is held most loosely.", "At 300 K its phonons are strongly damped. Heat then also shifts their frequencies, which is left out, and can change the value by a third or more.", "In its harmonic spectrum, by frozen waves, a mode at Γ or on the zone's boundary is too soft, beside the calculation's noise, to be sure of its frequency or that it's real."]}, "run_times": {"this_property": ["Drawing of randomly displaced supercells: 2 s on 4 vCPUs (Intel Xeon).", "r²SCAN single point, 90 runs: from 7 s (48 atoms, 6 k-points) to 44 s (80 atoms, 12 k-points) on 16 vCPUs (AMD EPYC), summing to 28 min.", "r²SCAN DFPT permittivity and Born charges with their ground state (16 atoms, 72 k-points, further k-points of its own for the field's response): 87 s on 4 vCPUs (Intel Xeon 6975P-C).", "phono3py and FourPhonon, phonon Boltzmann transport with three-phonon scattering and randomly sampled four-phonon processes, after a fit of force constants to given forces (16 atoms, 462 three-phonon q-points): 5.4 min on 16 vCPUs (AMD EPYC).", "Together these used 9.0 vCPU-hours."]}}